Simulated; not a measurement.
{"formula": "CaMoO4", "space_group": "I4_1/a", "property": "the elastic constants, and the bulk, shear and Young's moduli", "method": {"name": "small strains, starting from the crystal as relaxed in r²SCAN+rVV10", "program": "our DFT code", "run_in": "r²SCAN+rVV10", "as_run": ["Our DFT code strained the relaxed crystal, in r²SCAN+rVV10."], "in_general": "The cell is strained slightly along each independent direction, its atoms are relaxed, and the elastic constants are read from the stresses, in the ground state's own method and magnetic order. The moduli are Hill's means for a dense polycrystal at 0 K. They say how a perfect crystal gives at first, and nothing of when it yields or breaks. Our DFT code, VASP or ABINIT gives the forces and stresses, and our own scripts fit the constants to them. Outside our DFT code they also relax the atoms, and they correct VASP's stress for its cutoff."}, "notes": ["Our DFT code strained the relaxed crystal, in r²SCAN+rVV10."], "values": {"bulk_modulus_in_GPa": 90, "shear_modulus_in_GPa": 43, "Young's_modulus_in_GPa": 110}, "structure": {"origin_choice": 2, "cell": {"a": 5.203, "c": 11.302}, "sites": [["Ca", "4a", 0, 0.25, 0.125], ["Mo", "4b", 0, 0.25, 0.625], ["O", "16f", 0.1527, 0.0075, 0.7104]], "relaxed_in": "r²SCAN+rVV10", "starting_structure": "a measured one from the Crystallography Open Database"}, "notes_on_the_results": {"notes": ["Elastic constants in GPa (atoms relaxed under strains of about 1%, x along a and y in the plane of a and b): C₁₁ = 160, C₁₂ = 71.2, C₁₃ = 52.4, C₃₃ = 139, C₄₄ = 39.1, C₆₆ = 48.4, C₁₆ = −17.5.", "A polycrystal, by Hill's mean: bulk modulus 89.5 GPa, shear modulus 42.6 GPa, Young's modulus 110 GPa, Poisson's ratio 0.29."]}, "run_times": {"this_calculation": ["Our DFT code, r²SCAN+rVV10 relaxation in a fixed cell for the elastic constants, 5 runs (12 atoms, 128 k-points): from 7 s (2 steps) to 57 s (6 steps) on 16 vCPUs (Intel Xeon), summing to 2.3 min."]}}